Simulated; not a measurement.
{"formula": "BaWO4", "space_group": "I4_1/a", "property": "electric field gradients and quadrupole couplings", "method": {"name": "r²SCAN", "program": "dft", "known_error": "In our tests on 74 crystals, 83 quadrupole couplings of various elements lay typically 10% from the measured ones, and within 25% four times in five, though small ones can be far off."}, "notes": ["The gradients are for atoms at rest. Vzz is the tensor's principal value of largest size. A coupling is the size of eQVzz/h, for the isotope's tabulated quadrupole moment Q (Stone, IAEA, INDC(NDS)-0833, 2021).", "Spin–orbit coupling is left out, which can move the gradients at and beside W. In our tests it moved some heavy elements' by next to nothing, and Bi's in Bi₂Se₃ by over half.", "We haven't compared a gradient at W with measurement, so the known error doesn't cover it.", "The remaining notes are on the crystal's structure and ground state.", "In a wide-gap oxide of Ti, V, Nb, Ta, Mo or W, the gap in r²SCAN is typically 0 to 15% below the measured edge of absorption, by our tests."], "values": {"sites": {"Ba": {"Vzz_1e21_V_per_m2": -5.82, "asymmetry": 0.0, "isotope": "137Ba", "quadrupole_coupling_size_MHz": 33.2, "highest_NQR_line_MHz": 16.6}, "W": {"Vzz_1e21_V_per_m2": 9.21, "asymmetry": 0.0}, "O": {"Vzz_1e21_V_per_m2": 1.79, "asymmetry": 0.37, "Vzz_axis": "towards a neighbouring W", "isotope": "17O", "quadrupole_coupling_size_MHz": 1.11, "highest_NQR_line_MHz": 0.324}}}, "structure": {"origin_choice": 2, "cell": {"a": 5.644, "c": 12.687}, "sites": [["Ba", "4a", 0, 0.25, 0.125], ["W", "4b", 0, 0.25, 0.625], ["O", "16f", 0.125, 0.0196, 0.7036]], "relaxed_in": "r²SCAN", "starting_structure": "a calculated one from the Materials Project"}, "ground_state": {"method": "r²SCAN", "program": "dft", "energy_above_hull_meV_per_atom": 0, "magnetic_order": "none"}, "notes_on_the_results": {"notes": ["By Löwdin's projections, O's p orbital along the axis of Vzz holds 1.56 electrons, and the two across it 1.66 each on average. These counts move charge from anions to cations, so they compare only between sites with like neighbours, and to about 0.03 electron. So small an imbalance says little about the gradient."]}, "run_times": {"this_property": ["r²SCAN single point with electric field gradients (12 atoms, 200 k-points): 15 s on 4 vCPUs (Intel Xeon).", "r²SCAN single point (12 atoms, 200 k-points): 26 s on 4 vCPUs (Intel Xeon).", "Together these used 2.7 vCPU-minutes."]}}